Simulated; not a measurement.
{"formula": "BaCu2(PO4)2", "space_group": "P-1", "property": "relaxed structure and formation energy", "method": {"name": "r²SCAN", "program": "dft", "known_error": "On oxides and halides in our tests, it missed measured formation enthalpies by 0.07 eV per atom and volumes by 1% on average. Its competing phases and elements may have used any of our builds. Put on one zero, their energies agreed within 0.13 meV per atom in nine of ten, but about one magnetic run in fifty ended in another state."}, "notes": ["A learned potential took the relaxation's first steps, and DFT finished it. No distortion of lower symmetry was looked for, except any that an order of spins or orbitals brings, so the crystal may be unstable against one.", "The hull is built from a list of measured and predicted phases of these elements, in the same method. Most of those were relaxed by a learned potential and then loosely by DFT, which in a few left the potential's cell as it was.", "In our tests the cohesive energies of 22 transition metals missed by 0.4 eV per atom on average, and a compound carries its elements' errors in proportion.", "A label such as O1 counts that element's sites, in the structure's order.", "The formation energy is relative to bcc Ba, fcc Cu, black P (measured enthalpies usually start from red P or else from white P, which lies higher) and O₂ molecules.", "r²SCAN can choose the wrong magnetic order, or give one to a crystal that really has none."], "caution": "Some of these results are doubtful; see the notes after them.", "structure": {"cell": {"a": 4.759, "b": 4.82, "c": 8.101, "alpha": 87.34, "beta": 75.86, "gamma": 63.86}, "sites": [["Ba", "1a", 0, 0, 0], ["Cu", "2i", 0.3241, 0.8129, 0.4917], ["P", "2i", 0.1811, 0.394, 0.2743], ["O", "2i", 0.149, 0.7138, 0.3251], ["O", "2i", 0.1519, 0.6106, 0.6713], ["O", "2i", 0.3034, 0.333, 0.0824], ["O", "2i", 0.4243, 0.1315, 0.3626]], "relaxed_in": "r²SCAN", "before_relaxation": {"source": "a calculated one from the Open Quantum Materials Database", "space_group": "R-3", "cell": {"a": 4.81, "c": 22.977}, "sites": [["Ba", "3a", 0, 0, 0], ["Cu", "6c", 0, 0, 0.1698], ["P", "6c", 0, 0, 0.4241], ["O", "6c", 0, 0, 0.3578], ["O", "18f", 0.0099, 0.3123, 0.554]]}}, "values": {"formation_energy_eV_per_atom": -2.176, "energy_above_hull_meV_per_atom": 10, "cohesive_energy_eV_per_atom": 5.2, "band_gap_eV": 1.63, "gap_is_direct": false, "least_direct_gap_eV": 1.65, "density_g_per_cm3": 4.68, "volume_Å3_per_atom": 12.41, "magnetic_order": "antiferromagnetic", "kind_of_order_is_decided_in_this_method": true, "net_moment_μB_per_formula_unit": 0.0, "dimensions_of_bonding": 3, "is_polar": false, "nearest_neighbours_Å": {"P–O": 1.51, "Cu–O": 1.92, "Ba–O": 2.78}, "neighbours": {"Ba": "12 O at 2.78 to 3.35 Å", "Cu": "6 O (4 at 1.92 to 1.98 and 2 at 2.51 to 2.58 Å) and 2 Cu at 2.75 and 2.78 Å [CuO₆ octahedron, uneven bonds, angles 79 to 105°]", "P": "4 O (1 at 1.51, 2 at 1.55 and 1 at 1.58 Å)", "O1 and O2": "1 P at 1.55 Å, 2 Cu (1 at 1.92 to 1.93 and 1 at 2.51 to 2.58 Å) and 1 Ba at 3.01 to 3.08 Å", "O3": "1 P at 1.51 Å and 3 Ba (1 at 2.78, 1 at 2.89 and 1 at 3.01 Å)", "O4": "1 P at 1.58 Å, 2 Cu at 1.98 Å and 1 Ba at 3.35 Å"}, "shortest_distances_of_other_pairs_Å": {"Ba–P": 3.47}, "lowest_mixture_of_other_formulas": [{"formula": "BaCuP2O7", "space_group": "P-1", "share_of_atoms": 0.846, "formation_energy_eV_per_atom": -2.443, "structure_is_from": "the Materials Project"}, {"formula": "CuO", "space_group": "C2/c", "share_of_atoms": 0.154, "formation_energy_eV_per_atom": -0.771, "structure_is_from": "the Materials Project"}], "energy_above_that_mixture_meV_per_atom": 10}, "notes_on_the_results": {"notes": ["The crystal's relaxation began in space group R-3 with 13 atoms in the primitive cell, and didn't keep that symmetry.", "Through its 12 O, Ba shares faces with 2 Cu, edges with 6 Ba and 6 P, and corners with 6 Cu. Through its 6 O, Cu shares a face with 1 Ba, edges with 3 Cu, and corners with 3 Ba and 6 P. Through its 4 O, P shares edges with 3 Ba, and corners with 6 Cu.", "Another structure of this formula, one from the Materials Project in space group P-1 too but with its atoms arranged differently, lies 8 meV per atom above the crystal.", "The starting structure's symmetry leaves electrons in a partly filled degenerate level, so strains that split it were tried too, and led to this state.", "The band gap is indirect, from Γ to a point near k = (0.15, 0.12, 0.5). The least direct gap lies at Γ. Here k is in the reciprocal axes of the conventional cell.", "Without a U, the gap in r²SCAN of a compound with moments on an open d shell can be several times too narrow."]}, "run_times": {"relaxation_and_ground_state": ["The learned potential PET-MAD, first guess at the structure, which DFT may not use (13 atoms): 17 s on 4 vCPUs (AMD EPYC).", "r²SCAN single point, 6 runs (13 atoms): from 6 s (108 k-points, light settings) to 14 s (108 k-points, spin-polarised, light settings) on 4 vCPUs (AMD EPYC), summing to 60 s.", "r²SCAN single point, 32 runs (spin-polarised): from 6 s (26 atoms, 98 k-points, light settings) to 50 s (52 atoms, 64 k-points, light settings) on 16 vCPUs (AMD EPYC), summing to 7.7 min.", "r²SCAN relaxation, 11 runs (spin-polarised): from 10 s (13 atoms, 75 k-points, 2 steps) to 80 s (13 atoms, 256 k-points, 13 steps) on 16 vCPUs (AMD EPYC), summing to 5.5 min.", "r²SCAN single point with band energies, 2 runs (13 atoms, 256 k-points, spin-polarised): 34 s (bands at 22 k-points) and 60 s (bands at 230 k-points) on 16 vCPUs (AMD EPYC).", "Together these used 4.0 vCPU-hours."]}}